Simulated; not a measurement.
{"formula": "NiP2O7", "space_group": "C2", "property": "relaxed structure and formation energy", "method": {"name": "r²SCAN+U (U = 2.4 eV on Ni)", "program": "dft", "known_error": "On oxides and halides with a U in our tests, it missed measured formation enthalpies by 0.03 eV per atom and volumes by 1% on average. Its competing phases and elements may have used any of our builds. Put on one zero, their energies agreed within 0.13 meV per atom in nine of ten, but about one magnetic run in fifty ended in another state."}, "notes": ["A learned potential took the relaxation's first steps, and DFT finished it. No distortion of lower symmetry was looked for, except any that an order of spins or orbitals brings, so the crystal may be unstable against one.", "The hull is built from a list of measured and predicted phases of these elements, in the same method. Most of those were relaxed by a learned potential and then loosely by DFT, which in a few left the potential's cell as it was.", "The energies of the metals with a U, and of O₂, F₂ and Cl₂, each have a shift that is fitted to measured formation enthalpies.", "A label such as O1 counts that element's sites, in the structure's order.", "The formation energy is relative to Ni's fitted energy, black P (measured enthalpies usually start from red P or else from white P, which lies higher) and O₂'s fitted energy.", "Its gap is called direct or indirect in the zone of the magnetic cell, which is twice as large as the crystal's primitive cell and folds its bands.", "In our tests on oxides of divalent Mn or Ni, the gap in r²SCAN with a U was mostly too narrow, by up to 1.8 eV.", "r²SCAN+U can choose the wrong magnetic order, or give one to a crystal that really has none."], "caution": "Some of these results are doubtful; see the notes after them.", "values": {"formation_energy_eV_per_atom": -1.771, "energy_above_hull_meV_per_atom": 226, "band_gap_eV": 0.35, "gap_is_direct": false, "least_direct_gap_eV": 0.42, "density_g_per_cm3": 3.31, "volume_Å3_per_atom": 11.69, "magnetic_order": "antiferromagnetic", "kind_of_order_is_decided_in_this_method": true, "net_moment_μB_per_formula_unit": 0.0, "dimensions_of_bonding": 3, "is_polar": true, "nearest_neighbours_Å": {"P–O": 1.51, "Ni–O": 1.98}, "neighbours": {"Ni": "6 O (2 at 1.98, 2 at 2.00 and 2 at 2.02 Å) [NiO₆ octahedron, angles 85 to 96°]", "P": "4 O (2 at 1.51, 1 at 1.52 and 1 at 1.59 Å)", "O1": "2 P at 1.59 Å (133° apart)", "O2": "1 P at 1.51 Å and 1 Ni at 2.02 Å (P–O–Ni 163°)", "O3": "1 P at 1.51 Å and 1 Ni at 2.00 Å (P–O–Ni 129°)", "O4": "1 P at 1.52 Å and 1 Ni at 1.98 Å (P–O–Ni 134°)"}, "lowest_mixture_of_other_formulas": [{"formula": "NiP2O6", "space_group": "C2/c", "share_of_atoms": 0.9, "formation_energy_eV_per_atom": -2.218, "structure_is_from": "our own calculations"}, {"formula": "O2", "share_of_atoms": 0.1}], "energy_above_that_mixture_meV_per_atom": 226}, "structure": {"cell": {"a": 6.636, "b": 7.929, "c": 4.544, "beta": 102.14}, "sites": [["Ni", "2a", 0, 0, 0], ["P", "4c", 0.201, 0.645, 0.4151], ["O", "2b", 0, 0.5654, 0.5], ["O", "4c", 0.1492, 0.8121, 0.2579], ["O", "4c", 0.1411, 0.1715, 0.2952], ["O", "4c", 0.2336, 0.015, 0.7917]], "relaxed_in": "r²SCAN+U (U = 2.4 eV on Ni)", "before_relaxation": {"source": "a calculated one from the Alexandria database", "space_group": "C2", "cell": {"a": 6.821, "b": 8.066, "c": 4.676, "beta": 102.03}, "sites": [["Ni", "2a", 0, 0, 0], ["P", "4c", 0.1956, 0.6472, 0.4121], ["O", "2b", 0, 0.5666, 0.5], ["O", "4c", 0.1412, 0.8123, 0.2627], ["O", "4c", 0.1429, 0.1616, 0.3093], ["O", "4c", 0.2392, 0.02, 0.7941]]}}, "notes_on_the_results": {"notes": ["Through its 6 O, Ni shares corners with 6 P. Through its 4 O, P shares corners with 3 Ni and 1 P (P–O–P 133°).", "Another structure of this formula, one from the Materials Project in space group P2_1, lies 33 meV per atom below the crystal. That structure has a formation energy of −1.803 eV per atom and 11.3 Å³ per atom, and is listed with 20 atoms in its primitive cell. On its own mesh of k-points, that structure's gap is 1.0 eV in r²SCAN+U.", "Against the structure on which the magnetic orders were first compared, the lowest one's relaxation strains the crystal by up to 1.8% and shifts atoms by up to 0.09 Å.", "Occupations of the d shells' natural orbitals, out of 1 for each spin, with U = 2.4 eV on Ni: Ni, majority 1.00 × 3, 0.96, 0.95 and minority 0.98, 0.97, 0.94, 0.16, 0.14.", "The electrons with a U may settle in several states, and this is the lowest that a search found in this cell."]}, "run_times": {"relaxation_and_ground_state": ["The learned potential PET-OMat, first guess at the structure, which DFT may not use (10 atoms): 15 s on 4 vCPUs (AMD EPYC).", "r²SCAN+U single point, 10 runs: from 7 s (20 atoms, 24 k-points, spin-polarised, light settings) to 51 s (20 atoms, 48 k-points, spin-polarised, light settings) on 4 vCPUs, summing to 4.8 min.", "r²SCAN+U single point, 6 runs (spin-polarised): from 15 s (10 atoms, 360 k-points) to 26 s (20 atoms, 64 k-points, light settings) on 16 vCPUs, summing to 2.1 min.", "r²SCAN+U search for the lowest filling of the orbitals, 2 runs (spin-polarised, light settings): 39 s (10 atoms, 24 k-points) and 44 s (20 atoms, 12 k-points) on 4 vCPUs (Intel Xeon).", "r²SCAN+U relaxation, 4 runs: from 7 s (10 atoms, 200 k-points, 2 steps) to 71 s (10 atoms, 196 k-points, spin-polarised, 11 steps) on 16 vCPUs, summing to 1.9 min.", "r²SCAN+U single point with band energies, 2 runs (20 atoms, 180 k-points, spin-polarised): 58 s (bands at 40 k-points) and 83 s (bands at 183 k-points) on 16 vCPUs (Intel Xeon).", "Together these used 2.1 vCPU-hours."]}}